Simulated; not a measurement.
{"formula": "Ba8PdO2", "space_group": "C2/m", "property": "surface energy and work function", "of": {"face": "(0 1 0)", "termination": "2 Ba, with Ba4PdO2 at 2.01 Å beneath it as cut"}, "method": {"name": "r²SCAN+rVV10 on a slab", "program": "dft", "known_error": "In our r²SCAN tests on four faces of Fe and Ni, work functions were 0.25 to 1.0 eV too low, and Fe's mean surface energy matched measurement; other magnets' are untested."}, "notes": ["The slab was started in the crystal's magnetic order, and no other was tried at the face.", "The surface stress is rough: in our test on one face of a metal, it went from 0.8 to 1.9 N/m with the mesh and the thickness.", "Layers, chains or molecules can stay where the learned potential left them, with forces under the limit, so the outer atoms' moves are unsure.", "The cut breaks no bond between nearest neighbours.", "The slab is bare and stoichiometric. A learned potential (PET-OMat) chose its cut and starting positions, from which r²SCAN+rVV10 relaxed it. A reconstruction may have been missed, and no other thickness was tried.", "The remaining notes are on the crystal's structure and ground state.", "r²SCAN+rVV10 can give a metal moments that are too large, or that the real one lacks, and can choose the wrong order."], "caution": "The crystal's structure or ground state is in some doubt; see the notes after the results.", "structure": {"cell": {"a": 14.477, "b": 10.159, "c": 7.391, "beta": 92.34}, "sites": [["Ba", "4i", 0.1668, 0, 0.3078], ["Ba", "4i", 0.3575, 0, 0.7336], ["Ba", "8j", 0.1102, 0.1979, 0.7675], ["Pd", "2a", 0, 0, 0], ["O", "4i", 0.1936, 0, 0.6512]], "relaxed_in": "r²SCAN+rVV10", "starting_structure": "a calculated one from the Alexandria database", "slab": {"atoms": 33, "thickness_A": 15.2, "surface_cell": {"a": 7.39, "b": 14.48, "gamma": 87.7}}}, "values": {"surface_energy_J_per_m2": 0.32, "work_function_eV": 2.28, "tensile_surface_stress_averaged_over_directions_N_per_m": 0.3, "outer_atoms_move_out_from_slab_middle_A": {"Ba": 0.04}}, "ground_state": {"method": "r²SCAN+rVV10", "program": "dft", "energy_above_hull_meV_per_atom": 21, "magnetic_order": "ferromagnetic", "kind_of_order_is_decided_in_this_method": false}, "notes_on_the_results": {"notes": ["The remaining notes are on the crystal's structure and ground state.", "The magnetic order is undecided, since no order with opposed spins was tried."]}, "run_times": {"this_property": ["The learned potential PET-OMat, first guess at the structure, which DFT may not use (11 atoms): 14 s on 4 vCPUs (AMD EPYC).", "The learned potential PET-OMat, screening and relaxations of candidate slabs, 3 runs (at most 96 atoms): from 46 s (1 face) to 4.4 min (13 faces) on 16 vCPUs (AMD EPYC), summing to 6.3 min.", "r²SCAN+rVV10 relaxation in a fixed cell, 3 runs (spin-polarised, cell with vacuum): from 4.4 min (22 atoms, 25 k-points, 7 steps) to 10 min (33 atoms, 15 k-points, 6 steps) on 16 vCPUs (Intel Xeon), summing to 25 min.", "r²SCAN+rVV10 single point, 6 runs (spin-polarised): from 74 s (11 atoms, 441 k-points) to 16 min (33 atoms, 32 k-points, cell with vacuum) on 16 vCPUs, summing to 43 min.", "Together these used 20 vCPU-hours.", "These runs were for 3 cuts of its faces together."]}}